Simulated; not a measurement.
{"formula": "Mg6ZnIn12", "space_group": "R-3", "property": "plasma frequency and Fermi velocity", "method": {"name": "r²SCAN", "program": "The DFT code and BoltzTraP2 26.3.1", "known_error": "In our tests on 28 metals, its plasma frequencies missed the measured ones by 13% in the median and were mostly too high, most of all in the magnets Fe and FeSn, at 1.7 and 2.6 times the measured."}, "notes": ["BoltzTraP2 interpolated the bands from 15578 irreducible k-points. The sums over the Fermi surface are at 300 K, without spin–orbit coupling. The plasma frequency is Drude's, unscreened. All electrons are taken to have one mean free path λ, which isn't calculated. Correlations that make electrons heavier are left out."], "values": {"plasma_frequency_eV": 5.88, "rms_fermi_velocity_1e5_m_per_s": 8.51, "resistivity_times_mean_free_path_1e-16_ohm_m2": 12.9, "lowest_plasma_frequency_eV": 5.79, "highest_plasma_frequency_eV": 6.06, "resistivity_times_mean_free_path_along_best_axis_1e-16_ohm_m2": 12.5, "resistivity_times_mean_free_path_along_worst_axis_1e-16_ohm_m2": 13.1}, "structure": {"cell": {"a": 10.722, "c": 13.707}, "sites": [["Mg", "18f", 0.0299, 0.4332, 0.707], ["Zn", "3a", 0, 0, 0], ["In", "18f", 0.0312, 0.1854, 0.8238], ["In", "18f", 0.0537, 0.8541, 0.4039]], "relaxed_in": "r²SCAN", "starting_structure": "a calculated one from the Alexandria database"}, "ground_state": {"method": "r²SCAN", "program": "dft", "energy_above_hull_meV_per_atom": 70, "magnetic_order": "none"}, "notes_on_the_results": {"notes": ["The plasma frequency is 5.79 eV in the ab plane and 6.06 along c, with a root mean square of 5.88. On their own k-mesh, these sums have 0.44 states per eV and atom at the Fermi level.", "The resistivity times λ is 13.1 × 10⁻¹⁶ Ω m² in the ab plane and 12.5 along c, with a harmonic mean of 12.9."]}, "run_times": {"this_property": ["r²SCAN single point with band energies, 25 runs (19 atoms, 108 k-points): from 14 s (bands at 35 k-points) to 5.3 min (bands at 1,558 k-points) on 16 vCPUs, summing to 69 min.", "BoltzTraP2, band interpolation and Boltzmann transport, 5 runs (19 atoms): from 5 s (9 bands, 35 irreducible k-points) to 24 s (10 bands, 1,650 irreducible k-points) on 4 vCPUs, summing to 59 s.", "BoltzTraP2, band interpolation and Boltzmann transport, 2 runs (19 atoms, 10 bands): 84 s (5,226 irreducible k-points) and 15 min (15,578 irreducible k-points) on 32 vCPUs.", "Together these used 27 vCPU-hours."]}}